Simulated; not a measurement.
{"formula": "MgRuSi2", "space_group": "Cmcm", "property": "electric field gradients and quadrupole couplings", "method": {"name": "r²SCAN", "program": "dft", "known_error": "In our tests on 74 crystals, 83 quadrupole couplings of various elements lay typically 10% from the measured ones, and within 25% four times in five, though small ones can be far off."}, "notes": ["The gradients are for atoms at rest. Vzz is the tensor's principal value of largest size. A coupling is the size of eQVzz/h, for the isotope's tabulated quadrupole moment Q (Stone, IAEA, INDC(NDS)-0833, 2021)."], "caution": "Some of these results are doubtful; see the notes after them.", "values": {"sites": {"Mg": {"Vzz_1e21_V_per_m2": -2.76, "asymmetry": 0.42, "Vzz_axis": "along b (towards a neighbouring Ru)", "isotope": "25Mg", "quadrupole_coupling_size_MHz": 13.3, "highest_NQR_line_MHz": 3.86}, "Ru": {"Vzz_1e21_V_per_m2": 9.63, "asymmetry": 0.09, "isotope": "101Ru", "quadrupole_coupling_size_MHz": 107, "highest_NQR_line_MHz": 32.1}, "Si": {"Vzz_1e21_V_per_m2": -4.36, "asymmetry": 0.06}}}, "structure": {"cell": {"a": 3.131, "b": 9.547, "c": 7.771}, "sites": [["Mg", "4c", 0, 0.046, 0.25], ["Ru", "4c", 0, 0.7742, 0.25], ["Si", "8f", 0, 0.3633, 0.03]], "relaxed_in": "r²SCAN", "starting_structure": "a guess, made by putting other elements into a known structure and scaling its cell"}, "ground_state": {"method": "r²SCAN", "program": "dft", "energy_above_hull_meV_per_atom": 55, "magnetic_order": "none"}, "notes_on_the_results": {"notes": ["At Ru and Si, a coarser mesh of k-points may change the gradient by up to a quarter, or by 0.04 × 10²¹ V/m² where it is small."]}, "run_times": {"this_property": ["r²SCAN single point with electric field gradients, 2 runs (8 atoms): 10 s (1,680 k-points) and 13 s (3,456 k-points) on 16 vCPUs (AMD EPYC)."]}}